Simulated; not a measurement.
{"formula": "MoNi6Rh", "space_group": "Fmmm", "property": "plasma frequency and Fermi velocity", "method": {"name": "r²SCAN", "program": "The DFT code and BoltzTraP2 26.3.1", "known_error": "In our tests on 28 metals, its plasma frequencies missed the measured ones by 13% in the median and were mostly too high, most of all in the magnets Fe and FeSn, at 1.7 and 2.6 times the measured."}, "notes": ["The sums over the Fermi surface are at 300 K, without spin–orbit coupling. The plasma frequency is Drude's, unscreened. All electrons are taken to have one mean free path λ, which isn't calculated. Correlations that make electrons heavier are left out.", "These are the figures of the magnetic order that is given, and can change much with that order."], "caution": "Some of these results are doubtful; see the notes after them.", "structure": {"cell": {"a": 5.109, "b": 7.113, "c": 10.092}, "sites": [["Mo", "4a", 0, 0, 0], ["Ni", "8i", 0, 0, 0.2484], ["Ni", "16j", 0.25, 0.25, 0.1289], ["Rh", "4b", 0, 0, 0.5]], "relaxed_in": "r²SCAN", "starting_structure": "a calculated one from the Alexandria database"}, "values": {"plasma_frequency_eV": 2.74, "rms_fermi_velocity_1e5_m_per_s": 1.9, "resistivity_times_mean_free_path_1e-16_ohm_m2": 14.5, "lowest_plasma_frequency_eV": 2.6, "highest_plasma_frequency_eV": 2.95, "resistivity_times_mean_free_path_along_best_axis_1e-16_ohm_m2": 12.6, "resistivity_times_mean_free_path_along_worst_axis_1e-16_ohm_m2": 15.6}, "ground_state": {"method": "r²SCAN", "program": "dft", "energy_above_hull_meV_per_atom": 88, "magnetic_order": "antiferromagnetic", "kind_of_order_is_decided_in_this_method": false}, "notes_on_the_results": {"notes": ["The plasma frequency is 2.95 eV along a, 2.64 along c and 2.60 along b, with a root mean square of 2.74. On their own k-mesh, these sums have 0.91 states per eV and atom at the Fermi level.", "The resistivity times λ is 12.6 × 10⁻¹⁶ Ω m² along a, 15.6 along b and 15.6 along c, with a harmonic mean of 14.5.", "A check of the slopes at some points suggests that the interpolation makes the plasma frequency about 3% too low.", "The remaining notes are on the crystal's structure and ground state.", "The magnetic order is undecided, since the lowest states are too close to rank with confidence. Only some starts reach its moments, and DFT often gives such a metal moments that the real one lacks, so this one's may not be real."]}, "run_times": {"this_property": ["r²SCAN single point with band energies, 65 runs (16 atoms, 512 k-points, spin-polarised): from 40 s (bands at 160 k-points) to 1.8 min (bands at 278 k-points) on 16 vCPUs, summing to 69 min.", "BoltzTraP2, band interpolation and Boltzmann transport, 4 runs (16 atoms): from 8 s (32 bands, 80 irreducible k-points) to 19 s (36 bands, 1,267 irreducible k-points) on 4 vCPUs (Intel Xeon), summing to 45 s.", "BoltzTraP2, band interpolation and Boltzmann transport, 2 runs (16 atoms, 36 bands): 55 s (3,344 irreducible k-points) and 6.2 min (9,723 irreducible k-points) on 32 vCPUs (Intel Xeon).", "Together these used 22 vCPU-hours."]}}